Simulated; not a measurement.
{"formula": "Na3Sb", "space_group": "Fm-3m", "property": "electronic permittivity and Born charges", "method": {"name": "HSE06 perturbation theory, with the ions held, on the structure from r²SCAN+rVV10", "program": "dft", "known_error": "In our tests of HSE06 on 19 crystals without moments, the electronic permittivity was typically 2% from the measured one, and at worst 35% too low."}, "notes": ["The indices and the reflectance, at normal incidence, hold well below the gap and above the vibrations, and the polarisability is by Clausius and Mossotti's relation.", "Tensors have x along a and y in the plane of a and b, and a Born tensor is that of the atom at its site's listed position, with a row for each direction of the field. An element's sites are numbered in the structure's order.", "The structure's stability wasn't tested in HSE06.", "The values leave out spin–orbit coupling.", "The remaining notes are on the crystal's structure and ground state.", "Without spin–orbit coupling, a narrow gap in r²SCAN+rVV10 of a compound of Sb, Te, Hg or Tl can be too wide as well as too narrow.", "With spin–orbit coupling a gap in r²SCAN+rVV10 is usually too narrow, so it needn't be nearer the real one than the gap without."], "caution": "Some of these results are doubtful; see the notes after them.", "values": {"electronic_permittivity": 8.36, "refractive_index": 2.89, "principal_refractive_indices": [2.892, 2.892, 2.892], "birefringence": 0.0, "reflectance_below_the_gap": 0.236, "electronic_polarisability_Å3_per_formula_unit": 17.4, "electronic_permittivity_tensor": [[8.36, 0, 0], [0, 8.36, 0], [0, 0, 8.36]], "born_charges_e": [{"site": "Na1", "mean": 1.41}, {"site": "Na2", "mean": 0.88}, {"site": "Sb", "mean": -3.17}]}, "structure": {"cell": {"a": 7.427}, "sites": [["Na", "4a", 0, 0, 0], ["Na", "8c", 0.25, 0.25, 0.25], ["Sb", "4b", 0.5, 0.5, 0.5]], "relaxed_in": "r²SCAN+rVV10", "starting_structure": "a calculated one from the Materials Cloud three-dimensional crystals database, as copied in the data set Massive Atomic Diversity"}, "ground_state": {"method": "r²SCAN+rVV10", "program": "dft", "energy_above_hull_meV_per_atom": 15, "magnetic_order": "none"}, "notes_on_the_results": {"notes": ["Where the gap without exact exchange is narrow or closed, as it is here, HSE06's electronic permittivity can be far off.", "The remaining notes are on the crystal's structure and ground state.", "The crystal lies 15 meV per atom above another structure of this formula, a measured one (COD 1010292) in space group P6_3/mmc."]}, "run_times": {"this_property": ["HSE06 single point (4 atoms, 4×4×4 k-mesh): 7 s on 16 vCPUs (AMD EPYC).", "HSE06 DFPT permittivity and Born charges with their ground state (4 atoms, 4×4×4 k-mesh, 6×6×6 non-uniform k-mesh for the field's response in a reduced basis, 3×3×3 k-mesh for the exact exchange in that response): 71 s on 16 vCPUs (Intel Xeon).", "Together these used 21 vCPU-minutes."]}}